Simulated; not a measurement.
{"formula": "Gd2Si2O7", "space_group": "P-1", "property": "orbital make-up of the electronic states", "method": {"name": "r²SCAN, with Löwdin's projections of the states", "program": "our DFT code", "known_error": "In our tests on 61 crystals, our DFT code and VASP agreed within 0.05 eV on a centre and 1 point on a share nine times in ten, but another choice of orbitals often changes a share by 10 to 60% of itself, and typically moves a centre by 0.1 eV, or by 0.3 for an early metal's d and 0.7 for a metal's p."}, "notes": ["Our DFT code projects the states on free atoms' orbitals, made orthogonal by Löwdin's method, and our own script averages over energy, so counts and shares are approximate.", "A shell's centre is the mean energy of the middle 80% of its filled states, over all its element's atoms, and its marks are the means around their 10% and 90% points. Its count includes its share of the bonds, so a formally empty shell has one too.", "What a shell has below the lowest energy that is counted, as in the 2s bands of N, O and F, is left out, so its count can be short.", "r²SCAN puts Gd's filled 4f states about 3 eV too high, and its empty ones too low.", "Energies are from the valence-band top, and states are counted down to −12 eV. A shell may have gaps between its marks, so its centre is a mean and needn't be a level. Weight in a distant band can pull a mark far out, and the centre too.", "The shares of the highest filled and the lowest empty state are means over any states that are degenerate with them. Those within 0.3 eV can differ, since a flatter band nearby can outweigh that state.", "The rest of the states lies in shells that aren't named, such as most elements' outer s, or in no orbital, as between the atoms. Most metals' empty p shells aren't projected on, so their neighbours' counts and shares take in part of that weight.", "The d shell of Gd is wide enough to take in part of the neighbours' states, so its weight in the filled states can be too high.", "These states are calculated without spin–orbit coupling, which would split Gd 4f.", "The remaining notes are on the crystal's structure and ground state.", "The gap in r²SCAN is typically 20 to 30% too narrow, by our tests.", "r²SCAN can choose the wrong magnetic order, or give one to a crystal that really has none."], "caution": "The crystal's structure or ground state is in some doubt; see the notes after the results.", "structure": {"cell": {"a": 6.679, "b": 6.713, "c": 12.136, "alpha": 94.06, "beta": 90.73, "gamma": 91.53}, "sites": [["Gd", "2i", 0.0516, 0.3267, 0.1166], ["Gd", "2i", 0.1181, 0.0874, 0.3598], ["Gd", "2i", 0.3315, 0.8255, 0.1069], ["Gd", "2i", 0.3659, 0.2312, 0.6313], ["Si", "2i", 0.1476, 0.6245, 0.3839], ["Si", "2i", 0.1529, 0.1509, 0.8835], ["Si", "2i", 0.3755, 0.7307, 0.5955], ["Si", "2i", 0.4884, 0.6699, 0.8248], ["O", "2i", 0.0006, 0.6666, 0.0819], ["O", "2i", 0.0025, 0.9905, 0.8149], ["O", "2i", 0.0328, 0.232, 0.5721], ["O", "2i", 0.0772, 0.4192, 0.3164], ["O", "2i", 0.2276, 0.9098, 0.6216], ["O", "2i", 0.2327, 0.0868, 0.0016], ["O", "2i", 0.2894, 0.776, 0.3157], ["O", "2i", 0.2888, 0.5757, 0.493], ["O", "2i", 0.3028, 0.7101, 0.9058], ["O", "2i", 0.3433, 0.2141, 0.8128], ["O", "2i", 0.3587, 0.4867, 0.1276], ["O", "2i", 0.3783, 0.1377, 0.2094], ["O", "2i", 0.3992, 0.58, 0.6968], ["O", "2i", 0.4168, 0.1731, 0.4454]], "relaxed_in": "r²SCAN", "starting_structure": "a measured one from the Crystallography Open Database"}, "values": {"filled_shells": {"Gd 5d": {"electrons_per_atom": 1.1, "centre_eV": -3.1, "lower_mark_eV": -5.3, "upper_mark_eV": -1.2}, "Gd 4f": {"electrons_per_atom": 7.1, "centre_eV": -2.47, "lower_mark_eV": -2.9, "upper_mark_eV": -1.9}, "Si 3p": {"electrons_per_atom": 0.9, "centre_eV": -4.27, "lower_mark_eV": -6.1, "upper_mark_eV": -2.2}, "O 2p": {"electrons_per_atom": 5.0, "centre_eV": -2.63, "lower_mark_eV": -5.4, "upper_mark_eV": -0.7}}, "shares_within_0.3_eV_of_the_valence_band_top_percent": {"O 2p": 93, "Gd 5d": 2, "Gd 4f": 2, "the rest": 2}, "shares_within_0.3_eV_of_the_conduction_band_bottom_percent": {"Gd 4f": 97, "Gd 5d": 1, "O 2p": 1, "the rest": 1}, "shares_of_the_highest_filled_state_percent": {"O 2p": 94, "Gd 4f": 3, "Gd 5d": 1, "the rest": 2}, "shares_of_the_lowest_empty_state_percent": {"Gd 4f": 98, "Gd 5d": 1, "the rest": 1}}, "ground_state": {"method": "r²SCAN", "program": "our DFT code", "energy_above_hull_meV_per_atom": 0, "magnetic_order": "ferrimagnetic", "kind_of_order_is_decided_in_this_method": false}, "notes_on_the_results": {"notes": ["The remaining notes are on the crystal's structure and ground state.", "The magnetic order is undecided, since the lowest states are too close to rank with confidence. Its opposed Gd moments are equal, as in an antiferromagnet, and it counts as ferrimagnetic only because no symmetry relates their sites."]}, "run_times": {"this_property": ["Our DFT code, r²SCAN single point with density of states (44 atoms, 48 k-points, 405-point k-mesh for the density of states, spin-polarised): 5.2 min on 16 vCPUs (AMD EPYC)."]}}